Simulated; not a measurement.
{"formula": "CuAlTe2", "space_group": "I-42d", "property": "the band gap in LAK, TASK, mTASK or HLE17, semilocal stand-ins for a hybrid", "method": {"name": "a meta-GGA made for gaps, starting from the crystal as relaxed in r²SCAN+rVV10", "program": "VASP 6.6.1", "settings": {"functional": "mTASK"}, "run_in": "mTASK", "in_general": "Each meta-GGA is self-consistent on the ground state's structure and magnetic order, without spin–orbit coupling. In our tests against measured gaps, mean errors for s–p semiconductors and wide-gap insulators were: TASK +0.1 and −0.5 eV, mTASK +0.4 and +0.5, LAK −0.2 and −2.4, HLE17 −0.3 and −1.7, and r²SCAN −0.6 and −2.5. All were low for oxides with empty d shells, and TASK averaged −0.7 in oxides and fluorides. VASP gives the levels, and our own scripts find the band edges. Any check in GPAW calls Libxc through a wrapper of our own for LAK and HLE17, and makes some of its PAW files afresh."}, "values": {"band_gap_in_mTASK_in_eV": 2.47, "excess_of_the_least_direct_gap_over_the_band_gap_in_mTASK_in_eV": 0.05}, "structure": {"cell": {"a": 6.014, "c": 11.955}, "sites": [["Cu", "4a", 0, 0, 0], ["Al", "4b", 0, 0, 0.5], ["Te", "8d", 0.2408, 0.25, 0.125]], "relaxed_in": "r²SCAN+rVV10", "starting_structure": "a calculated one from the Materials Project"}, "notes_on_the_results": {"notes": ["Band gap in mTASK, by VASP, on the structure that r²SCAN+rVV10 gave: 2.47 eV, indirect, from Γ to a point near k = (0.14, 0, 1). The least direct gap is 2.52 eV, at Γ. Here k is in the reciprocal axes of the conventional cell.", "Band gap in r²SCAN+rVV10 itself, by our DFT code in the ground state: 1.70 eV, direct, at Γ."]}, "run_times": {"this_calculation": ["VASP, mTASK ground state and band-edge search (8 atoms, 75 k-points): 3.0 min on 16 vCPUs (Intel Xeon)."]}}